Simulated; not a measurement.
{"formula": "La4MnSe7", "space_group": "Cm", "property": "electric field gradients and quadrupole couplings", "method": {"name": "r²SCAN+rVV10", "program": "dft", "known_error": "In our tests on 74 crystals, none a known magnet or with a U, 83 quadrupole couplings lay typically 10% from the measured ones, but small ones can be far off, and in four salts with nearly degenerate d orbitals Fe's Mössbauer splittings were mostly 1.6 to 3 times too large."}, "notes": ["The gradients are for atoms at rest. Vzz is the tensor's principal value of largest size. A coupling is the size of eQVzz/h, for the isotope's tabulated quadrupole moment Q (Stone, IAEA, INDC(NDS)-0833, 2021). A site's number counts its element's sites in the structure's order.", "The gradients are those of the magnetic state, whose order, uneven filling of the orbitals or slight distortion can give a site a gradient or an asymmetry that the structure's symmetry forbids. Where it makes a site's atoms differ, the largest is given. An NQR line leaves out the hyperfine field of that order, which would split it.", "The remaining notes are on the crystal's structure and ground state.", "Without a U, the gap in r²SCAN+rVV10 of a compound with moments on an open d shell can be several times too narrow.", "r²SCAN+rVV10 can choose the wrong magnetic order, or give one to a crystal that really has none."], "caution": "Some of these results are doubtful; see the notes after them.", "values": {"sites": {"La1": {"Vzz_1e21_V_per_m2": -5.12, "asymmetry": 0.36, "isotope": "139La", "quadrupole_coupling_size_MHz": 25.5, "highest_NQR_line_MHz": 5.39}, "La2": {"Vzz_1e21_V_per_m2": -6.45, "asymmetry": 0.35, "isotope": "139La", "quadrupole_coupling_size_MHz": 32.1, "highest_NQR_line_MHz": 6.8}, "La3": {"Vzz_1e21_V_per_m2": -6.84, "asymmetry": 0.71, "isotope": "139La", "quadrupole_coupling_size_MHz": 34.1, "highest_NQR_line_MHz": 6.91}, "La4": {"Vzz_1e21_V_per_m2": -8.36, "asymmetry": 0.84, "isotope": "139La", "quadrupole_coupling_size_MHz": 41.7, "highest_NQR_line_MHz": 8.25}, "Mn": {"Vzz_1e21_V_per_m2": -2.59, "asymmetry": 0.39, "Vzz_axis": "towards a neighbouring Se", "isotope": "55Mn", "quadrupole_coupling_size_MHz": 20.7, "highest_NQR_line_MHz": 6.02}, "Se1": {"Vzz_1e21_V_per_m2": 6.76, "asymmetry": 0.31}, "Se2": {"Vzz_1e21_V_per_m2": -11.6, "asymmetry": 0.44}, "Se3": {"Vzz_1e21_V_per_m2": -3.09, "asymmetry": 0.11}, "Se4": {"Vzz_1e21_V_per_m2": -1.56, "asymmetry": 0.57}, "Se5": {"Vzz_1e21_V_per_m2": 2.98, "asymmetry": 0.96}, "Se6": {"Vzz_1e21_V_per_m2": 3.21, "asymmetry": 0.66}, "Se7": {"Vzz_1e21_V_per_m2": -4.28, "asymmetry": 0.78}}}, "structure": {"cell": {"a": 13.618, "b": 4.175, "c": 12.253, "beta": 105.72}, "sites": [["La", "2a", 0, 0, 0], ["La", "2a", 0.1083, 0, 0.4507], ["La", "2a", 0.3104, 0, 0.2194], ["La", "2a", 0.6934, 0, 0.8046], ["Mn", "2a", 0.8775, 0, 0.5823], ["Se", "2a", 0.0307, 0, 0.7725], ["Se", "2a", 0.2762, 0, 0.6614], ["Se", "2a", 0.3365, 0, 0.962], ["Se", "2a", 0.4762, 0, 0.5039], ["Se", "2a", 0.6614, 0, 0.0636], ["Se", "2a", 0.7394, 0, 0.3757], ["Se", "2a", 0.9646, 0, 0.2251]], "relaxed_in": "r²SCAN+rVV10", "starting_structure": "a guess, made by putting other elements into another crystal's structure, and relaxing or resizing it with learned potentials"}, "ground_state": {"method": "r²SCAN+rVV10", "program": "dft", "energy_above_hull_meV_per_atom": 69, "magnetic_order": "antiferromagnetic"}, "notes_on_the_results": {"notes": ["By Löwdin's projections, Mn's d orbitals hold 5.32 electrons, and dxy + dx²−y² − (dxz + dyz)/2 − dz² is −0.03, with z along the axis of Vzz. These counts move charge from anions to cations, so they compare only between sites with like neighbours, and to about 0.03 electron. A positive imbalance makes Vzz more positive, but uneven p orbitals, which aren't counted, often outweigh it.", "Where the asymmetry is near 1, Vzz's sign and axis say little."]}, "run_times": {"this_property": ["r²SCAN+rVV10 single point with electric field gradients (24 atoms, 72 k-points, spin-polarised): 2.0 min on 16 vCPUs (AMD EPYC).", "r²SCAN+rVV10 single point (24 atoms, 72 k-points, spin-polarised): 2.4 min on 16 vCPUs (AMD EPYC).", "Together these used 70 vCPU-minutes."]}}